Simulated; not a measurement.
{"formula": "Ag4O2N2S", "space_group": "Pna2_1", "property": "electric field gradients and quadrupole couplings", "method": {"name": "r²SCAN", "program": "dft", "known_error": "In our tests on 74 crystals, 83 quadrupole couplings of various elements lay typically 10% from the measured ones, and within 25% four times in five, though small ones can be far off."}, "notes": ["The gradients are for atoms at rest. Vzz is the tensor's principal value of largest size. A coupling is the size of eQVzz/h, for the isotope's tabulated quadrupole moment Q (Stone, IAEA, INDC(NDS)-0833, 2021). A site's number counts its element's sites in the structure's order.", "The remaining notes are on the crystal's structure and ground state.", "r²SCAN puts Cu's and Ag's filled d levels too high, so such a compound's gap is typically 0.6 to 1.1 eV too narrow, and can close."], "structure": {"cell": {"a": 10.325, "b": 5.86, "c": 8.95}, "sites": [["Ag", "4a", 0.0539, 0.2044, 0], ["Ag", "4a", 0.1028, 0.5928, 0.2146], ["Ag", "4a", 0.1382, 0.9277, 0.7358], ["Ag", "4a", 0.1912, 0.5251, 0.5566], ["O", "4a", 0.0828, 0.2554, 0.4511], ["O", "4a", 0.2361, 0.4965, 0.8987], ["N", "4a", 0.0391, 0.9116, 0.2974], ["N", "4a", 0.1822, 0.2481, 0.1917], ["S", "4a", 0.1443, 0.0965, 0.3393]], "relaxed_in": "r²SCAN", "starting_structure": "a measured one from the Crystallography Open Database"}, "values": {"sites": {"Ag1": {"Vzz_1e21_V_per_m2": -17.4, "asymmetry": 0.18}, "Ag2": {"Vzz_1e21_V_per_m2": -19.7, "asymmetry": 0.23}, "Ag3": {"Vzz_1e21_V_per_m2": -19.3, "asymmetry": 0.09}, "Ag4": {"Vzz_1e21_V_per_m2": -15.8, "asymmetry": 0.07}, "O1": {"Vzz_1e21_V_per_m2": 14.4, "asymmetry": 0.26, "isotope": "17O", "quadrupole_coupling_size_MHz": 8.93, "highest_NQR_line_MHz": 2.65}, "O2": {"Vzz_1e21_V_per_m2": 13.8, "asymmetry": 0.07, "isotope": "17O", "quadrupole_coupling_size_MHz": 8.56, "highest_NQR_line_MHz": 2.57}, "N1": {"Vzz_1e21_V_per_m2": 6.16, "asymmetry": 0.29, "Vzz_axis": "towards a neighbouring S", "isotope": "14N", "quadrupole_coupling_size_MHz": 3.04, "highest_NQR_line_MHz": 2.51}, "N2": {"Vzz_1e21_V_per_m2": 5.71, "asymmetry": 0.13, "Vzz_axis": "towards a neighbouring S", "isotope": "14N", "quadrupole_coupling_size_MHz": 2.82, "highest_NQR_line_MHz": 2.21}, "S": {"Vzz_1e21_V_per_m2": 2.64, "asymmetry": 0.76, "isotope": "33S", "quadrupole_coupling_size_MHz": 4.44, "highest_NQR_line_MHz": 2.42}}}, "ground_state": {"method": "r²SCAN", "program": "dft", "energy_above_hull_meV_per_atom": 397, "magnetic_order": "none"}, "notes_on_the_results": {"notes": ["By Löwdin's projections, N1's p orbital along the axis of Vzz holds 1.26 electrons, and the two across it 1.60 each on average; N2's p orbital along the axis of Vzz holds 1.25 electrons, and the two across it 1.59 each on average. These counts move charge from anions to cations, so they compare only between sites with like neighbours, and to about 0.03 electron. In our tests such counts followed large changes of a gradient, but not always those of about 10%."]}, "run_times": {"this_property": ["r²SCAN single point with electric field gradients (36 atoms, 90 k-points): 27 s on 16 vCPUs (AMD EPYC).", "r²SCAN single point (36 atoms, 90 k-points): 86 s on 16 vCPUs (Intel Xeon).", "Together these used 30 vCPU-minutes."]}}